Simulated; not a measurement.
{"material": "amorphous Si₆₃Ba₂₀B₁₇ oxide", "nominal_atomic_percent": {"B": 6.26, "Ba": 7.37, "O": 63.17, "Si": 23.2}, "how_its_cells_were_made": "The learned potential PET-MAD-S 1.6 cooled 6 melts of about 99 atoms (starting temperature 4100 to 4400 K) at 110 to 120 K/ps, with its pressure corrected to DFT's, to 45% of their starting temperature, and then to 300 K in a few ps. VASP, in r²SCAN+rVV10 without spin, then relaxed each glass's atoms and volume at 0 K. Springs kept the hot anions from pairing. So fast a quench leaves more disorder than a real glass has, and the composition may really crystallise or unmix.", "caution": "Some of these results are doubtful; see the notes after them.", "cell": "Number 1 of 6. One cell's values scatter about the glass's.", "atoms_in_the_cell": {"B": 6, "Ba": 7, "O": 62, "Si": 23}, "structure": {"method": "A learned potential's quench, last relaxed in r²SCAN+rVV10 by our DFT code.", "cubic_cell_side_angstrom": 11.319, "positions_angstrom": {"B": [[6.08, 8.1, 4.08], [3.3, 9.35, 2.95], [1.75, 7.22, 7.65], [2.14, 9.05, 10.24], [4.05, 2.15, 9.68], [6.52, 0.45, 1.9]], "Ba": [[10.63, 6.82, 9.48], [4.82, 5.27, 8.65], [7.76, 1.61, 6.44], [7.95, 8.9, 1.26], [7.62, 4.69, 2.0], [7.22, 1.79, 10.32], [5.26, 10.03, 8.9]], "O": [[9.1, 2.28, 8.55], [5.38, 0.51, 4.99], [1.38, 3.3, 7.19], [2.46, 7.16, 5.1], [2.21, 8.52, 2.9], [8.1, 6.02, 8.69], [7.93, 10.96, 8.13], [9.71, 10.05, 6.31], [1.12, 8.41, 10.92], [2.8, 6.79, 8.19], [0.34, 6.74, 3.51], [4.26, 6.92, 0.97], [0.98, 10.54, 6.76], [0.4, 10.9, 0.03], [0.23, 3.13, 9.54], [9.38, 4.41, 10.13], [2.5, 2.48, 1.58], [11.11, 9.51, 1.85], [10.61, 2.48, 5.92], [9.85, 8.79, 10.94], [1.22, 0.94, 8.62], [7.3, 7.45, 3.79], [7.65, 0.29, 2.78], [0.38, 8.97, 4.79], [3.31, 1.72, 3.91], [2.91, 2.85, 9.21], [9.93, 4.73, 3.02], [3.14, 5.74, 3.07], [0.22, 4.87, 5.28], [6.59, 11.27, 0.69], [0.58, 7.59, 7.37], [11.05, 0.18, 4.65], [2.76, 4.79, 0.44], [4.93, 7.38, 4.04], [5.43, 1.18, 2.41], [3.57, 10.09, 4.07], [8.24, 6.37, 0.06], [5.89, 8.68, 11.3], [9.3, 1.97, 3.87], [4.12, 9.41, 1.86], [10.58, 10.33, 8.72], [6.1, 9.42, 4.29], [1.53, 0.25, 2.41], [4.41, 5.22, 5.39], [4.36, 2.54, 11.0], [10.39, 4.44, 7.66], [10.22, 0.69, 1.9], [9.45, 6.4, 4.98], [7.05, 5.08, 4.75], [6.08, 3.74, 6.85], [4.85, 1.37, 9.01], [0.75, 2.37, 3.66], [8.26, 2.39, 1.36], [1.9, 9.81, 9.14], [4.65, 9.77, 6.53], [3.41, 8.91, 10.66], [5.61, 3.02, 4.32], [4.69, 4.23, 1.68], [6.05, 7.61, 8.55], [8.73, 8.44, 8.2], [7.35, 7.12, 6.38], [6.69, 4.4, 10.35]], "Si": [[2.04, 1.71, 2.92], [10.8, 1.76, 4.47], [1.44, 2.52, 8.64], [11.19, 10.22, 5.64], [10.63, 5.61, 4.1], [3.72, 6.37, 4.46], [4.86, 10.24, 5.07], [4.93, 1.61, 3.89], [5.76, 4.26, 5.4], [7.49, 7.37, 7.99], [0.19, 11.1, 1.66], [8.83, 1.37, 2.41], [1.32, 7.86, 4.11], [7.97, 5.33, 10.2], [0.02, 3.84, 6.48], [3.57, 3.37, 0.79], [7.86, 6.48, 5.02], [9.18, 10.0, 7.89], [4.46, 8.49, 0.56], [11.2, 9.33, 0.19], [10.04, 3.47, 8.98], [3.69, 5.58, 1.57], [0.8, 10.73, 8.35]]}}, "density": {"method": "The volume that VASP's r²SCAN+rVV10 gave after the learned potential's quench.", "known_error": "It was 4% from the measured density (root mean square) in 45 oxide glasses and dense films.", "g_per_cm3": 3.05}, "thermal_conductivity": {"method": "Calculated by the harmonic theory of Allen and Feldman, in r²SCAN+rVV10 without spin, by our plane-wave PAW DFT code. That relaxed the cell's atoms again at its volume, to 0.003 eV/Å, and found its force constants by perturbation theory, at 500 eV and Γ. They were interpolated to 4×4×4 wavevectors, with the long-ranged forces of the Born charges. A mode's diffusivity sums its couplings to the others by the heat flux, and we gave that sum's delta function a Gaussian's standard deviation of 1.4 meV, which is four spacings of the lower half of the modes. The modes have Bose–Einstein statistics, and the structure is frozen at every temperature. Anharmonicity, the long free paths of sound waves, any electrons' heat and a film's interfaces are left out.", "known_error": "It usually reads low, and it failed its check on films. For about 55 bulk oxide glasses at room temperature, it gave a median 0.8 of the measured value, and 0.65 to 1.1 for eight in ten. About a quarter of those were measured as diffusivities, which we multiplied by our own heat capacities. For 19 oxide and nitride films the median was 0.8 too, but that range was 0.5 to 1.6, and it predicted the changes between one laboratory's films no better than assuming none. In–Zn and In–Ga–Zn oxides read 0.45 to 0.75, and no oxide of Hf or Zr could be checked. Other temperatures are nearly unchecked, and the cold values can be much lower still, as Si₃N₄'s was at 100 K.", "cautions": ["Some of these results are doubtful; see the notes after them."], "at_300_k_w_per_m_k": 0.604, "along_x_y_and_z_at_300_k_w_per_m_k": [0.585, 0.708, 0.518], "by_temperature_w_per_m_k": {"100 K": 0.333, "150 K": 0.436, "200 K": 0.509, "250 K": 0.562, "300 K": 0.604, "400 K": 0.662, "500 K": 0.699, "600 K": 0.724}, "notes_on_the_results": {"cautions": ["In this cell, some interpolated modes away from Γ are imaginary, and are left out."]}}, "dielectric_response": {"method": "Perturbation theory in r²SCAN+rVV10 by our DFT code, on a shifted 2×2×2 mesh, with the ions' part from the harmonic modes at Γ. One soft mode can dominate that part in a cell.", "known_error": "These weren't themselves checked against measurements. In 356 oxide cells both constants were a median 2% above those of a method in VASP, whose static constant erred by about 25% against measured oxides. That one was 1.6 to 1.8 times too high for five of nine films with much La or Zr, and only 0.4 to 0.6 of the four highest measured constants, those of Nb₂O₅, SrTa₂O₆, LaLuO₃ and a bismuth borate.", "electronic_dielectric_constant": 2.44, "static_dielectric_constant": 6.11, "mean_born_charges_e": {"B": 2.08, "Ba": 2.6, "O": -1.67, "Si": 3.17}}, "notes_on_the_results": {"caution": ["In this cell, as last relaxed in r²SCAN+rVV10 by our DFT code, boron has only two neighbours within 2 Å at 1 of 6 sites. The learned potential's fast quench often leaves such atoms, which a real glass needn't have. In r²SCAN+rVV10, cells with them typically have a harmonic mode at 1,800 to 2,100 cm⁻¹, which cells without them lack."]}, "run_times": ["r²SCAN+rVV10 relaxation, perturbation theory with a field and Allen–Feldman sums in our DFT code (98 atoms): 409 s on 16 vCPUs (AMD EPYC)."]}